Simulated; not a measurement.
{"formula": "YbTc2O8", "space_group": "P-3m1", "property": "plasma frequency and Fermi velocity", "method": {"name": "r²SCAN+rVV10", "program": "The DFT code and BoltzTraP2 26.3.1", "known_error": "In our tests on 28 metals, its plasma frequencies missed the measured ones by 13% in the median and were mostly too high, most of all in the magnets Fe and FeSn, at 1.7 and 2.6 times the measured."}, "notes": ["BoltzTraP2 interpolated the bands from 441 irreducible k-points. The sums over the Fermi surface are at 300 K, without spin–orbit coupling. The plasma frequency is Drude's, unscreened. All electrons are taken to have one mean free path λ, which isn't calculated. Correlations that make electrons heavier are left out.", "These are the figures of the magnetic order that is given, and can change much with that order.", "The remaining notes are on the crystal's structure and ground state.", "r²SCAN binds trivalent Yb too weakly, by about 0.6 eV for each Yb atom beyond its usual error, and divalent YbCl₂ by 0.4, in our tests against measurement. It also puts Yb's filled 4f levels too high, which narrows the gap of a compound of divalent Yb or closes it.", "r²SCAN+rVV10 can give a metal moments that are too large, or that the real one lacks, and can choose the wrong order."], "caution": "The crystal's structure or ground state is in some doubt; see the notes after the results.", "values": {"plasma_frequency_eV": 0.7, "rms_fermi_velocity_1e5_m_per_s": 0.9, "resistivity_times_mean_free_path_1e-16_ohm_m2": 133, "lowest_plasma_frequency_eV": 0.59, "highest_plasma_frequency_eV": 0.75, "resistivity_times_mean_free_path_along_best_axis_1e-16_ohm_m2": 128, "resistivity_times_mean_free_path_along_worst_axis_1e-16_ohm_m2": 145, "spin_polarisation_of_current_percent": 76}, "structure": {"cell": {"a": 6.162, "c": 4.964}, "sites": [["Yb", "1a", 0, 0, 0], ["Tc", "2d", "1/3", "2/3", 0.3467], ["O", "2d", "1/3", "2/3", 0.6878], ["O", "6i", 0.1786, 0.8214, 0.2407]], "relaxed_in": "r²SCAN+rVV10", "starting_structure": "a calculated one from the Open Quantum Materials Database"}, "ground_state": {"method": "r²SCAN+rVV10", "program": "dft", "energy_above_hull_meV_per_atom": 0, "magnetic_order": "ferrimagnetic", "kind_of_order_is_decided_in_this_method": false}, "notes_on_the_results": {"notes": ["The plasma frequency is 0.75 eV in the ab plane and 0.59 along c, with a root mean square of 0.70.", "The resistivity times λ is 128 × 10⁻¹⁶ Ω m² in the ab plane and 145 along c, with a harmonic mean of 133.", "The mean plasma frequency is 0.24 eV for the spin of the positive moments and 0.66 eV for the spin of the negative moments, which add in squares. In these sums the two spins have 0.03 and 0.32 states per eV and atom, with root-mean-square velocities of 1.12 and 0.88 × 10⁵ m/s. With one relaxation time, the current's spin polarisation is 76%, in favour of the spin of the negative moments.", "The remaining notes are on the crystal's structure and ground state.", "The crystal's relaxation began in space group P-3 with 11 atoms in the primitive cell, and ended within 0.03 Å of the higher symmetry of space group P-3m1.", "The magnetic order is undecided, since the lowest states are too close to rank with confidence.", "With an open 4f shell on Yb, the crystal may really have a gap: in our tests r²SCAN left none in NaYbS₂, to which HSE06 gave 2.2 eV.", "Spin–orbit coupling takes the ground state's density of states at the Fermi level from 0.36 to 0.54 per eV per atom. So large a change may come from a sharp peak, and is then unreliable.", "Spin–orbit coupling takes the ground state's largest spin moment from 0.39 to 0.27 μB."]}, "run_times": {"this_property": ["r²SCAN+rVV10 single point with band energies, 5 runs (11 atoms, 640 k-points, spin-polarised): from 15 s (bands at 69 k-points) to 38 s (bands at 320 k-points) on 16 vCPUs, summing to 2.0 min.", "BoltzTraP2, band interpolation and Boltzmann transport, 3 runs (11 atoms, 9 bands): from 4 s (69 irreducible k-points) to 5 s (441 irreducible k-points) on 4 vCPUs (Intel Xeon), summing to 13 s.", "Together these used 33 vCPU-minutes."]}}